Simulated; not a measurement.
{"series": "CHCHC* → CHC* + CH*, on the clean faces of conductors", "what_changes": "the face", "about": "These values are gathered from the members' own records, and the series may have further members that aren't given here. A pair of members is compared in the methods that have both. The methods disagree on it if two put it in opposite orders, each by more than any stated margin, and it's otherwise too close to tell if one is within that margin. Signs are counted likewise. A percentage is null where the mean size is within the margin. Agreement between methods doesn't show that they're right.", "quantities": [{"quantity": "the reaction's energy, in eV", "methods_and_checks": ["Plane-wave PAW DFT. rev-vdW-DF2 made the structures and vibrations, from starts that learned potentials proposed, and r²SCAN+rVV10, optB88-vdW and RPBE are single points on those structures. optB88-vdW is close kin to rev-vdW-DF2, so their agreement shows little, and RPBE has no dispersion, so it binds large fragments too weakly. A star marks what is adsorbed. Each fragment is alone in its cell on a clean face, where a film that grows is crowded and rough. Energies are electronic, with no zero-point energy unless they say so. Against 9 binding energies of H, O and small molecules on Ru, Rh and Ir, derived from measurements, the mean absolute error was 0.33 eV (29% of the mean size) in rev-vdW-DF2, 0.49 (43%) in r²SCAN+rVV10, 0.33 (29%) in optB88-vdW and 0.29 (25%) in RPBE. In rev-vdW-DF2, all of them were too strong. RPBE's error is mostly that of NH₃ and two alkanes, which it binds too weakly or not at all. In rev-vdW-DF2, 7 differences between them of over 0.2 eV (0.61 on average) were 25% off, and 100% had the right sign. So rev-vdW-DF2 missed our pass mark (0.2 eV and 25%, with differences under 50% off and 85% right in sign). Trends between faces are barely tested. No measured case had a halogen, a precursor or a large ligand, or was on Mo or a compound."], "members": [{"member": "Al₃Sc(111)", "rev-vdW-DF2": 0.67, "r²SCAN+rVV10": 0.4, "optB88-vdW": 0.59, "RPBE": 0.88}, {"member": "C54-TiSi₂(131)", "rev-vdW-DF2": 0.2, "r²SCAN+rVV10": 0.08, "optB88-vdW": 0.17, "RPBE": 0.31}, {"member": "Co(0001)", "rev-vdW-DF2": -0.07, "r²SCAN+rVV10": -0.01, "optB88-vdW": -0.05, "RPBE": -0.01}, {"member": "CoSi(100)", "rev-vdW-DF2": 0.82, "r²SCAN+rVV10": 0.73, "optB88-vdW": 0.71, "RPBE": 0.78}, {"member": "CsCl-type RuSi(110)", "rev-vdW-DF2": 0.96, "r²SCAN+rVV10": 0.94, "optB88-vdW": 1.07, "RPBE": 1.08}, {"member": "D0₂₃-ZrAl₃(110)", "rev-vdW-DF2": 0.54, "r²SCAN+rVV10": 0.48, "optB88-vdW": 0.48, "RPBE": 0.64}, {"member": "HfN(100)", "rev-vdW-DF2": 0.93, "r²SCAN+rVV10": 0.82, "optB88-vdW": 0.83, "RPBE": 0.89}, {"member": "HfSi(210)", "rev-vdW-DF2": 0.7, "r²SCAN+rVV10": 0.64, "optB88-vdW": 0.69, "RPBE": 0.67}, {"member": "Ir(100)", "rev-vdW-DF2": -0.79, "r²SCAN+rVV10": -0.9, "optB88-vdW": -0.67, "RPBE": -0.76}, {"member": "Ir(111)", "rev-vdW-DF2": 0.0, "r²SCAN+rVV10": -0.08, "optB88-vdW": 0.05, "RPBE": 0.01}, {"member": "Ir(211)", "rev-vdW-DF2": -0.16, "r²SCAN+rVV10": -0.22, "optB88-vdW": -0.1, "RPBE": -0.15}, {"member": "IrSi(011)", "rev-vdW-DF2": 1.19, "r²SCAN+rVV10": 0.96, "optB88-vdW": 1.4, "RPBE": 1.42}, {"member": "Mo(110)", "rev-vdW-DF2": -0.91, "r²SCAN+rVV10": -1.03, "optB88-vdW": -0.91, "RPBE": -0.94}, {"member": "Mo(321)", "rev-vdW-DF2": -0.34, "r²SCAN+rVV10": -0.42, "optB88-vdW": -0.24, "RPBE": -0.14}, {"member": "Mo₃Si(110)", "rev-vdW-DF2": 0.94, "r²SCAN+rVV10": 1.03, "optB88-vdW": 0.99, "RPBE": 1.08}, {"member": "Mo₅Si₃(110)", "rev-vdW-DF2": 0.1, "r²SCAN+rVV10": 0.1, "optB88-vdW": 0.08, "RPBE": 0.13}, {"member": "Ni(111)", "rev-vdW-DF2": -0.06, "r²SCAN+rVV10": -0.06, "optB88-vdW": -0.04, "RPBE": -0.03}, {"member": "NiSi₂(111)", "rev-vdW-DF2": 1.53, "r²SCAN+rVV10": 1.66, "optB88-vdW": 1.5, "RPBE": 1.55}, {"member": "Ni₂Al₃(10-11)", "rev-vdW-DF2": -0.34, "r²SCAN+rVV10": -0.52, "optB88-vdW": -0.36, "RPBE": -0.22}, {"member": "PtSi(011)", "note": "CH* moves an atom of the slab by 0.8 Å, so it doesn't simply lie on the face as that was cut.", "rev-vdW-DF2": 0.74, "r²SCAN+rVV10": 0.56, "optB88-vdW": 0.62, "RPBE": 0.49}, {"member": "Rh(111)", "rev-vdW-DF2": -0.07, "r²SCAN+rVV10": -0.16, "optB88-vdW": 0.0, "RPBE": -0.01}, {"member": "Rh(211)", "rev-vdW-DF2": -0.37, "r²SCAN+rVV10": -0.51, "optB88-vdW": -0.24, "RPBE": -0.22}, {"member": "Ru(0001)", "rev-vdW-DF2": -0.29, "r²SCAN+rVV10": -0.38, "optB88-vdW": -0.24, "RPBE": -0.25}, {"member": "Ru(10-11)", "rev-vdW-DF2": -0.67, "r²SCAN+rVV10": -0.75, "optB88-vdW": -0.62, "RPBE": -0.63}, {"member": "Ru(10-15)", "rev-vdW-DF2": -0.38, "r²SCAN+rVV10": -0.46, "optB88-vdW": -0.26, "RPBE": -0.27}, {"member": "RuAl(100)", "rev-vdW-DF2": 1.02, "r²SCAN+rVV10": 1.02, "optB88-vdW": 1.08, "RPBE": 1.0}, {"member": "TaSi₂(10-12)", "note": "CHCHC* moves an atom of the slab by 0.76 Å, so it doesn't simply lie on the face as that was cut.", "rev-vdW-DF2": 0.27, "r²SCAN+rVV10": 0.19, "optB88-vdW": 0.26, "RPBE": 0.28}, {"member": "TiN(100)", "rev-vdW-DF2": 1.28, "r²SCAN+rVV10": 1.26, "optB88-vdW": 1.2, "RPBE": 1.06}, {"member": "TiSi(210)", "rev-vdW-DF2": 0.64, "r²SCAN+rVV10": 0.58, "optB88-vdW": 0.61, "RPBE": 0.66}, {"member": "Ti₅Si₃(0001)", "note": "CHCHC* has no spin in r²SCAN+rVV10, which would make the slab a stronger magnet. Its energy includes rev-vdW-DF2's change with spin less the clean slab's, of -0.02 eV. CHCHC* had the program's warning on its electronic state: unconfirmed state. CH* has no spin in r²SCAN+rVV10, which would make the slab a stronger magnet. Its energy includes rev-vdW-DF2's change with spin less the clean slab's, of -0.02 eV. CH* had the program's warning on its electronic state: unconfirmed state. CHC* has no spin in r²SCAN+rVV10, which would make the slab a stronger magnet. Its energy includes rev-vdW-DF2's change with spin less the clean slab's, of -0.01 eV. CHC* had the program's warning on its electronic state: unconfirmed state.", "rev-vdW-DF2": -0.87, "r²SCAN+rVV10": -0.98, "optB88-vdW": -0.86, "RPBE": -0.77}, {"member": "tetragonal MoSi₂(110)", "rev-vdW-DF2": 0.25, "r²SCAN+rVV10": 0.15, "optB88-vdW": 0.31, "RPBE": 0.25}, {"member": "tetragonal MoSi₂(112)", "note": "CH* moves distant atoms of the slab by up to 0.46 Å, so its energy may include a change of the face itself.", "rev-vdW-DF2": 0.05, "r²SCAN+rVV10": -0.06, "optB88-vdW": 0.08, "RPBE": 0.23}, {"member": "tetragonal WSi₂(112)", "note": "CH* moves distant atoms of the slab by up to 0.43 Å, so its energy may include a change of the face itself.", "rev-vdW-DF2": 0.1, "r²SCAN+rVV10": -0.03, "optB88-vdW": 0.14, "RPBE": 0.29}, {"member": "γ-TiAl(110)", "rev-vdW-DF2": -0.46, "r²SCAN+rVV10": -0.55, "optB88-vdW": -0.51, "RPBE": -0.42}, {"member": "δ-Ni₂Si(100)", "rev-vdW-DF2": 1.14, "r²SCAN+rVV10": 1.21, "optB88-vdW": 1.05, "RPBE": 1.13}, {"member": "η₂-CuAl(001)", "rev-vdW-DF2": 0.5, "r²SCAN+rVV10": 0.4, "optB88-vdW": 0.4, "RPBE": 0.39}, {"member": "θ-CuAl₂(101)", "rev-vdW-DF2": 0.99, "r²SCAN+rVV10": 0.88, "optB88-vdW": 0.96, "RPBE": 1.13}], "agreement": {"margin": 0.05, "all methods but RPBE": {"on_each_member's_sign": {"agree": 31, "disagree": 1, "too_close_to_tell": 5}, "on_each_pair's_order": {"agree": 605, "disagree": 8, "too_close_to_tell": 53}}, "all methods": {"on_each_member's_sign": {"agree": 31, "disagree": 1, "too_close_to_tell": 5}, "on_each_pair's_order": {"agree": 587, "disagree": 21, "too_close_to_tell": 58}}, "r²SCAN+rVV10 against rev-vdW-DF2": {"on_each_member's_sign": {"agree": 33, "disagree": 0, "too_close_to_tell": 4}, "on_each_pair's_order": {"agree": 618, "disagree": 4, "too_close_to_tell": 44}, "mean_difference": -0.0759, "mean_absolute_difference_as_percent_of_the_mean_size": 16.4, "mean_absolute_difference_in_changes_between_members_as_percent_of_their_mean_size": 11.4}, "optB88-vdW against rev-vdW-DF2": {"on_each_member's_sign": {"agree": 32, "disagree": 0, "too_close_to_tell": 5}, "on_each_pair's_order": {"agree": 623, "disagree": 1, "too_close_to_tell": 42}, "mean_difference": 0.0105, "mean_absolute_difference_as_percent_of_the_mean_size": 10.9, "mean_absolute_difference_in_changes_between_members_as_percent_of_their_mean_size": 11.6}, "RPBE against rev-vdW-DF2": {"on_each_member's_sign": {"agree": 32, "disagree": 0, "too_close_to_tell": 5}, "on_each_pair's_order": {"agree": 606, "disagree": 9, "too_close_to_tell": 51}, "mean_difference": 0.0473, "mean_absolute_difference_as_percent_of_the_mean_size": 15.2, "mean_absolute_difference_in_changes_between_members_as_percent_of_their_mean_size": 15.2}}}, {"quantity": "the barrier, as the rise from the reactants to the highest of them, the top and the products, in eV", "methods_and_checks": ["Plane-wave PAW DFT. rev-vdW-DF2 made the structures and vibrations, from starts that learned potentials proposed, and r²SCAN+rVV10, optB88-vdW and RPBE are single points on those structures. optB88-vdW is close kin to rev-vdW-DF2, so their agreement shows little, and RPBE has no dispersion, so it binds large fragments too weakly. A star marks what is adsorbed. Each fragment is alone in its cell on a clean face, where a film that grows is crowded and rough. Energies are electronic, with no zero-point energy unless they say so. Against 15 barriers of small molecules on Ru, Rh, Ir and NiAl, derived from measurements (three are those of functionals that match molecular beams, one of them RPBE), the mean absolute error was 0.41 eV (46% of the mean size) in rev-vdW-DF2, 0.50 (55%) in r²SCAN+rVV10, 0.35 (39%) in optB88-vdW and 0.16 (18%) in RPBE. On average rev-vdW-DF2 put the 7 from the gas 0.56 eV (77%) too low, the 5 splittings on the surface 0.29 eV (31%) too low and the 3 recombinations 0.28 eV (22%) too high. In rev-vdW-DF2, 29 differences between them of over 0.2 eV (0.87 on average) were 58% off, and 86% had the right sign. So rev-vdW-DF2 missed our pass mark (0.2 eV and 25%, with differences under 50% off and 85% right in sign). RPBE met it. Trends between faces are barely tested. No measured case had a halogen, a precursor or a large ligand, or was on Mo or a silicide."], "members": [{"member": "Al₃Sc(111)", "note": "On a rigid slab the saddle has no imaginary mode, so its lowest one is left out of the rates.", "rev-vdW-DF2": 1.4, "r²SCAN+rVV10": 1.39, "optB88-vdW": 1.38, "RPBE": 1.42}, {"member": "C54-TiSi₂(131)", "rev-vdW-DF2": 1.17, "r²SCAN+rVV10": 1.21, "optB88-vdW": 1.19, "RPBE": 1.18}, {"member": "Co(0001)", "rev-vdW-DF2": 0.83, "r²SCAN+rVV10": 0.93, "optB88-vdW": 0.88, "RPBE": 0.91}, {"member": "CoSi(100)", "rev-vdW-DF2": 1.8, "r²SCAN+rVV10": 1.83, "optB88-vdW": 1.74, "RPBE": 1.8}, {"member": "CsCl-type RuSi(110)", "rev-vdW-DF2": 1.49, "r²SCAN+rVV10": 1.5, "optB88-vdW": 1.61, "RPBE": 1.64}, {"member": "D0₂₃-ZrAl₃(110)", "rev-vdW-DF2": 1.36, "r²SCAN+rVV10": 1.34, "optB88-vdW": 1.32, "RPBE": 1.45}, {"member": "HfN(100)", "rev-vdW-DF2": 1.9, "r²SCAN+rVV10": 1.94, "optB88-vdW": 1.81, "RPBE": 1.89}, {"member": "HfSi(210)", "rev-vdW-DF2": 1.68, "r²SCAN+rVV10": 1.76, "optB88-vdW": 1.66, "RPBE": 1.62}, {"member": "Ir(100)", "rev-vdW-DF2": 1.01, "r²SCAN+rVV10": 0.97, "optB88-vdW": 1.04, "RPBE": 1.05}, {"member": "Ir(111)", "rev-vdW-DF2": 1.27, "r²SCAN+rVV10": 1.32, "optB88-vdW": 1.3, "RPBE": 1.29}, {"member": "Ir(211)", "rev-vdW-DF2": 1.4, "r²SCAN+rVV10": 1.37, "optB88-vdW": 1.43, "RPBE": 1.45}, {"member": "IrSi(011)", "rev-vdW-DF2": 1.79, "r²SCAN+rVV10": 1.89, "optB88-vdW": 1.86, "RPBE": 1.9}, {"member": "Mo(110)", "rev-vdW-DF2": 0.38, "r²SCAN+rVV10": 0.37, "optB88-vdW": 0.4, "RPBE": 0.39}, {"member": "Mo(321)", "rev-vdW-DF2": 0.89, "r²SCAN+rVV10": 0.95, "optB88-vdW": 1.05, "RPBE": 1.14}, {"member": "Mo₃Si(110)", "rev-vdW-DF2": 1.69, "r²SCAN+rVV10": 1.84, "optB88-vdW": 1.7, "RPBE": 1.73}, {"member": "Mo₅Si₃(110)", "rev-vdW-DF2": 0.84, "r²SCAN+rVV10": 0.85, "optB88-vdW": 0.86, "RPBE": 0.83}, {"member": "Ni(111)", "rev-vdW-DF2": 0.92, "r²SCAN+rVV10": 0.89, "optB88-vdW": 0.97, "RPBE": 0.97}, {"member": "NiSi₂(111)", "rev-vdW-DF2": 2.62, "r²SCAN+rVV10": 2.91, "optB88-vdW": 2.61, "RPBE": 2.71}, {"member": "Ni₂Al₃(10-11)", "rev-vdW-DF2": 1.45, "r²SCAN+rVV10": 1.42, "optB88-vdW": 1.53, "RPBE": 1.61}, {"member": "PtSi(011)", "note": "CH* moves an atom of the slab by 0.8 Å, so it doesn't simply lie on the face as that was cut.", "rev-vdW-DF2": 2.08, "r²SCAN+rVV10": 1.98, "optB88-vdW": 2.01, "RPBE": 1.97}, {"member": "Rh(111)", "rev-vdW-DF2": 1.14, "r²SCAN+rVV10": 1.19, "optB88-vdW": 1.17, "RPBE": 1.18}, {"member": "Rh(211)", "rev-vdW-DF2": 1.21, "r²SCAN+rVV10": 1.26, "optB88-vdW": 1.28, "RPBE": 1.25}, {"member": "Ru(0001)", "rev-vdW-DF2": 0.89, "r²SCAN+rVV10": 0.91, "optB88-vdW": 0.96, "RPBE": 0.94}, {"member": "Ru(10-11)", "rev-vdW-DF2": 0.54, "r²SCAN+rVV10": 0.58, "optB88-vdW": 0.59, "RPBE": 0.58}, {"member": "Ru(10-15)", "rev-vdW-DF2": 1.29, "r²SCAN+rVV10": 1.35, "optB88-vdW": 1.34, "RPBE": 1.31}, {"member": "RuAl(100)", "rev-vdW-DF2": 1.71, "r²SCAN+rVV10": 1.67, "optB88-vdW": 1.86, "RPBE": 1.83}, {"member": "TaSi₂(10-12)", "note": "CHCHC* moves an atom of the slab by 0.76 Å, so it doesn't simply lie on the face as that was cut. ", "rev-vdW-DF2": 1.85, "r²SCAN+rVV10": 1.99, "optB88-vdW": 1.94, "RPBE": 1.83}, {"member": "TiN(100)", "rev-vdW-DF2": 1.78, "r²SCAN+rVV10": 1.85, "optB88-vdW": 1.79, "RPBE": 1.85}, {"member": "TiSi(210)", "rev-vdW-DF2": 1.4, "r²SCAN+rVV10": 1.43, "optB88-vdW": 1.38, "RPBE": 1.38}, {"member": "Ti₅Si₃(0001)", "note": "CHCHC* has no spin in r²SCAN+rVV10, which would make the slab a stronger magnet. Its energy includes rev-vdW-DF2's change with spin less the clean slab's, of -0.02 eV. CHCHC* had the program's warning on its electronic state: unconfirmed state. CH* has no spin in r²SCAN+rVV10, which would make the slab a stronger magnet. Its energy includes rev-vdW-DF2's change with spin less the clean slab's, of -0.02 eV. CH* had the program's warning on its electronic state: unconfirmed state. CHC* has no spin in r²SCAN+rVV10, which would make the slab a stronger magnet. Its energy includes rev-vdW-DF2's change with spin less the clean slab's, of -0.01 eV. CHC* had the program's warning on its electronic state: unconfirmed state. The top has no spin in r²SCAN+rVV10, which would make the slab a stronger magnet. Its energy includes rev-vdW-DF2's change with spin less the clean slab's, of -0.02 eV. The top had the program's warning on its electronic state: unconfirmed state.", "rev-vdW-DF2": 1.19, "r²SCAN+rVV10": 1.28, "optB88-vdW": 1.25, "RPBE": 1.34}, {"member": "tetragonal MoSi₂(110)", "rev-vdW-DF2": 2.01, "r²SCAN+rVV10": 2.19, "optB88-vdW": 2.04, "RPBE": 2.02}, {"member": "tetragonal MoSi₂(112)", "note": "CH* moves distant atoms of the slab by up to 0.46 Å, so its energy may include a change of the face itself. ", "rev-vdW-DF2": 2.35, "r²SCAN+rVV10": 2.48, "optB88-vdW": 2.4, "RPBE": 2.62}, {"member": "tetragonal WSi₂(112)", "note": "CH* moves distant atoms of the slab by up to 0.43 Å, so its energy may include a change of the face itself. ", "rev-vdW-DF2": 2.28, "r²SCAN+rVV10": 2.42, "optB88-vdW": 2.32, "RPBE": 2.45}, {"member": "γ-TiAl(110)", "rev-vdW-DF2": 0.46, "r²SCAN+rVV10": 0.45, "optB88-vdW": 0.45, "RPBE": 0.53}, {"member": "δ-Ni₂Si(100)", "rev-vdW-DF2": 1.95, "r²SCAN+rVV10": 1.99, "optB88-vdW": 1.92, "RPBE": 2.0}, {"member": "η₂-CuAl(001)", "note": "The top moves an atom of the slab by 1.27 Å, so it doesn't simply lie on the face as that was cut. ", "rev-vdW-DF2": 1.6, "r²SCAN+rVV10": 1.62, "optB88-vdW": 1.58, "RPBE": 1.7}, {"member": "θ-CuAl₂(101)", "rev-vdW-DF2": 1.5, "r²SCAN+rVV10": 1.5, "optB88-vdW": 1.52, "RPBE": 1.56}], "agreement": {"margin": 0.05, "all methods but RPBE": {"on_each_member's_sign": {"agree": 37, "disagree": 0}, "on_each_pair's_order": {"agree": 599, "disagree": 5, "too_close_to_tell": 62}}, "all methods": {"on_each_member's_sign": {"agree": 37, "disagree": 0}, "on_each_pair's_order": {"agree": 587, "disagree": 11, "too_close_to_tell": 68}}, "r²SCAN+rVV10 against rev-vdW-DF2": {"on_each_member's_sign": {"agree": 37, "disagree": 0}, "on_each_pair's_order": {"agree": 611, "disagree": 1, "too_close_to_tell": 54}, "mean_difference": 0.0459, "mean_absolute_difference_as_percent_of_the_mean_size": 4.4, "mean_absolute_difference_in_changes_between_members_as_percent_of_their_mean_size": 13.4}, "optB88-vdW against rev-vdW-DF2": {"on_each_member's_sign": {"agree": 37, "disagree": 0}, "on_each_pair's_order": {"agree": 612, "disagree": 2, "too_close_to_tell": 52}, "mean_difference": 0.0276, "mean_absolute_difference_as_percent_of_the_mean_size": 3.4, "mean_absolute_difference_in_changes_between_members_as_percent_of_their_mean_size": 10.2}, "RPBE against rev-vdW-DF2": {"on_each_member's_sign": {"agree": 37, "disagree": 0}, "on_each_pair's_order": {"agree": 610, "disagree": 3, "too_close_to_tell": 53}, "mean_difference": 0.0595, "mean_absolute_difference_as_percent_of_the_mean_size": 5.0, "mean_absolute_difference_in_changes_between_members_as_percent_of_their_mean_size": 13.9}}}]}